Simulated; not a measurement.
{"material": "ScPt on In₂AsP(110)", "family": "metallic compounds on III–V and II–VI semiconductors", "design": {"semiconductor": "In2AsP", "face": "(110)", "contact": "ScPt"}, "name": "ScPt on In₂AsP(110)", "semiconductor": "In2AsP", "semiconductor_face": "(110)", "contact": "ScPt", "contact_structure": "relaxed from COD 1523662", "contact_space_group": "Pm-3m", "spin": "none, so any magnetic order is left out", "terminating_element": null, "segregated_element": null, "method": "Periodic cells of alternating semiconductor and contact, each with two interfaces and its own orientation of the contact, which takes the strain. The learned potential PET-MAD chose each cell's endings and arrangement. Our DFT code then relaxed all but the semiconductor's middle in r²SCAN (PAW, 480 eV). A barrier joins r²SCAN's Fermi level to the bulk's HSE06 band edges through the electrostatic potential in that middle, with spin–orbit coupling in the valence edge. It and the interface energy are means of the cell's two interfaces. The interface energy is against the bulk semiconductor and the strained contact, whose strain energy is the learned potential's, at the chemical potentials given, which are in the middle of any range that is left free, and against the pure element for any added atoms. That with no reservoir has each cell at the potentials that favour it least, of those that the two crystals allow with the difference between the two mixed elements held as given. A relaxation has settled once its forces are under 0.12 eV/Å and the next step promises under 0.03 eV, or once they are under 0.35 eV/Å and two steps have gained under 0.03 eV.", "check_against_measurements": {"summary": "This method failed its comparison with measurements on such contacts. Against 47 published barriers of cleanly laid contacts on III–V crystals, nearly all pure metals and two on an antimony-covered face, it was 0.30 eV off (root mean square), and 0.19 eV too low on average. The difference between two contacts on one crystal was 0.22 eV off, which is worse than the 0.17 eV of predicting none, though the difference between two semiconductors under one metal did beat that. These compounds, the ordered alloys and interface energies are unchecked. So these values are this method's, and aren't known to be a real contact's.", "properties": {}}, "notes": ["arsenic's chemical potential is against its layers as r²SCAN relaxed them, which lie much further apart than in grey arsenic", "every interface is clean and at 0 K; the search lets the outer 3 to 4 Å of each crystal mix, which for a reactive metal can take up most or all of the contact, as that may be only 11 Å thick", "the search is short and can miss the lowest arrangement, and the barriers have no image lowering or band bending", "the k-mesh is shifted to leave out the zone's centre, so states at a band's very edge aren't sampled; a negative barrier means that the Fermi level lies in the band, and its size is rough", "VASP supplied the band edges' small steps from the k-mesh to the true extrema, and the spin–orbit shift", "the two mixed elements' chemical potentials differ as the energies of formation of InAs and InP do, or as nearly as the contact allows", "In₂AsP is an ordered crystal, which stands for the alloy with equal parts"], "caution": "Some of these results are doubtful; see the notes after them.", "electron_barrier_eV": -0.25, "hole_barrier_eV": 1.0, "hse06_band_gap_eV": 0.75, "interface_energy_J_per_m2": 0.1, "interface_energy_with_no_reservoir_J_per_m2": 0.95, "values_are": "means over the cells", "cells_without_a_result": 0, "barrier_standard_error_eV": 0.1, "barrier_standard_error_is": "from these cells' scatter", "chemical_potentials_against_the_elements_eV": {"In": -0.37, "As": -0.39, "P": -0.37, "Sc": -1.32, "Pt": -1.32}, "cells": [{"contact_face": "(100)", "contact_strains_percent": [5.5, -0.5], "area_angstrom2": 102.0, "formula": "As24In47P27Pt36Sc44", "electron_barrier_eV": -0.36, "hole_barrier_eV": 1.11, "interface_energy_J_per_m2": 0.01, "k_mesh": [4, 2, 1], "largest_force_eV_per_angstrom": 0.086, "relaxation_settled": true, "thickest_mixed_layer_angstrom": 2.7, "contact_atoms": 80, "contact_atoms_over_3.6_angstrom_from_the_semiconductors": 46, "structure_from_the_learned_potential": {"lattice_angstrom": [[4.248, 6.001, 0.0], [-12.744, 6.001, 0.0], [0.437, -2.553, 39.523]], "species": ["Sc", "Sc", "Sc", "Sc", "Sc", "Sc", "Sc", "Sc", "Sc", "Pt", "Pt", "Pt", "Pt", "Pt", "Pt", "Pt", "Pt", "Pt", "Sc", "In", "Sc", "Sc", "Sc", "Sc", "Sc", "Sc", "Sc", "P", "P", "P", "P", "In", "As", "As", "In", "As", "In", "In", "In", "As", "In", "In", "P", "P", "P", "In", "P", "In", "As", "As", "As", "As", "In", "In", "In", "In", "In", "P", "In", "P", "In", "P", "In", "P", "As", "As", "As", "As", "In", "In", "In", "In", "In", "P", "In", "P", "In", "P", "In", "P", "As", "As", "As", "As", "In", "In", "In", "In", "In", "P", "In", "P", "In", "P", "In", "P", "As", "In", "In", "In", "In", "As", "As", "As", "In", "P", "P", "P", "In", "P", "In", "In", "In", "In", "In", "Sc", "In", "As", "As", "As", "As", "P", "P", "P", "Sc", "Sc", "Sc", "Sc", "Sc", "Sc", "Sc", "In", "Sc", "Pt", "Pt", "Pt", "Pt", "Pt", "Pt", "Pt", "Pt", "Pt", "Sc", "Sc", "Sc", "Sc", "Sc", "Sc", "Sc", "Sc", "Sc", "Pt", "Pt", "Pt", "Pt", "Pt", "Pt", "Pt", "Pt", "Pt", "Sc", "Sc", "Sc", "Sc", "Sc", "Sc", "Sc", "Sc", "Sc", "Pt", "Pt", "Pt", "Pt", "Pt", "Pt", "Pt", "Pt", "Pt"], "cartesian_positions_angstrom": [[-11.575, 7.454, -15.869], [1.741, 4.74, -15.711], [-1.59, 5.506, -15.65], [-7.967, 6.715, -15.683], [-7.447, 9.851, -15.722], [-5.205, 2.758, -15.565], [-4.67, 6.018, -15.564], [-1.959, 1.978, -15.44], [-4.239, 9.481, -15.476], [-10.113, 5.636, -14.471], [-9.586, 8.657, -14.399], [3.842, 5.622, -14.345], [-3.322, 4.214, -14.026], [-0.179, 3.666, -14.088], [-5.919, 7.825, -14.025], [0.19, 6.647, -13.989], [-2.826, 7.581, -13.894], [-6.424, 4.595, -13.785], [-11.701, 7.44, -12.849], [-1.988, 2.011, -12.475], [-8.069, 6.652, -12.49], [1.804, 4.887, -12.518], [-7.667, 9.886, -12.492], [-4.889, 2.766, -12.283], [-1.43, 5.246, -12.215], [-4.656, 6.014, -12.193], [-4.17, 9.465, -12.112], [-10.151, 5.469, -12.093], [-9.726, 8.682, -11.949], [-6.165, 7.947, -11.512], [-2.599, 7.406, -11.397], [-0.3, 0.362, -10.622], [0.041, 4.73, -9.91], [-4.368, 4.502, -9.851], [-2.137, 3.04, -9.684], [-8.328, 4.793, -9.657], [1.566, 2.535, -9.668], [-2.218, 8.975, -9.246], [-6.273, 9.295, -9.269], [-8.771, 10.177, -9.255], [-4.273, 5.948, -7.524], [0.078, 6.002, -7.531], [-2.115, 1.593, -7.513], [-6.306, 7.524, -7.426], [-10.653, 7.472, -7.394], [-8.464, 6.132, -7.385], [-2.12, 7.359, -7.352], [-0.04, 0.063, -7.349], [-8.496, 4.501, -5.309], [-4.248, 4.501, -5.309], [-8.496, 10.502, -5.309], [0.0, 4.501, -5.309], [-6.372, 8.954, -5.309], [-2.124, 8.954, -5.309], [-10.62, 8.954, -5.309], [-2.124, 2.953, -5.309], [-8.496, 6.048, -3.186], [-6.372, 7.501, -3.186], [-4.248, 6.048, -3.186], [-2.124, 7.501, -3.186], [0.0, 0.047, -3.186], [-10.62, 7.501, -3.186], [0.0, 6.048, -3.186], [-2.124, 1.5, -3.186], [-8.496, 4.501, -1.062], [-4.248, 4.501, -1.062], [-8.496, 10.502, -1.062], [0.0, 4.501, -1.062], [-6.372, 8.954, -1.062], [-2.124, 8.954, -1.062], [-10.62, 8.954, -1.062], [-2.124, 2.953, -1.062], [-8.496, 6.048, 1.062], [-6.372, 7.501, 1.062], [-4.248, 6.048, 1.062], [-2.124, 7.501, 1.062], [0.0, 0.047, 1.062], [-10.62, 7.501, 1.062], [0.0, 6.048, 1.062], [-2.124, 1.5, 1.062], [-8.496, 4.501, 3.186], [-4.248, 4.501, 3.186], [-8.496, 10.502, 3.186], [0.0, 4.501, 3.186], [-6.372, 8.954, 3.186], [-2.124, 8.954, 3.186], [-10.62, 8.954, 3.186], [-2.124, 2.953, 3.186], [-8.496, 6.048, 5.309], [-6.372, 7.501, 5.309], [-4.248, 6.048, 5.309], [-2.124, 7.501, 5.309], [0.0, 0.047, 5.309], [-10.62, 7.501, 5.309], [0.0, 6.048, 5.309], [-2.124, 1.5, 5.309], [-8.504, 4.437, 7.369], [-6.423, 8.957, 7.392], [-2.075, 8.956, 7.394], [-2.144, 2.939, 7.4], [-10.634, 8.983, 7.414], [-0.03, 4.492, 7.476], [-4.225, 4.534, 7.492], [-8.505, 10.543, 7.516], [-8.552, 6.072, 9.391], [-2.16, 1.411, 9.496], [-6.407, 7.488, 9.523], [-2.042, 7.561, 9.562], [-4.195, 6.154, 9.571], [-10.64, 7.593, 9.609], [-0.037, 5.974, 9.644], [-12.717, 6.037, 9.708], [-4.929, 9.994, 11.232], [-6.392, 3.378, 11.397], [-2.229, 2.97, 11.443], [-7.31, 8.292, 11.765], [2.006, 2.984, 11.79], [-4.15, 4.785, 11.879], [-0.141, 4.52, 11.941], [-8.536, 10.644, 11.99], [-8.606, 6.177, 12.865], [-5.402, 8.612, 13.553], [-2.473, 1.312, 13.525], [-1.882, 7.951, 13.64], [-3.907, 6.507, 14.135], [-4.006, 3.303, 14.261], [-0.423, 6.0, 14.245], [-6.642, 10.826, 14.246], [-7.546, 4.019, 14.312], [2.844, 5.054, 14.376], [-0.392, 2.658, 14.342], [-10.203, 7.901, 14.451], [-7.084, 7.108, 14.844], [-2.398, 4.839, 15.912], [-5.45, 5.08, 15.872], [-12.364, 6.525, 15.94], [-2.58, 1.25, 15.984], [-5.368, 9.014, 16.087], [-8.318, 9.34, 16.061], [0.729, 4.387, 16.121], [-1.902, 8.147, 16.065], [-9.126, 6.036, 16.284], [-10.503, 8.18, 17.454], [-3.9, 6.827, 17.428], [-4.108, 3.326, 17.559], [-0.987, 2.802, 17.51], [-0.545, 6.215, 17.555], [2.854, 5.315, 17.626], [-7.535, 4.177, 17.523], [-6.732, 10.807, 17.665], [-7.057, 7.375, 17.742], [-9.113, 6.219, 19.245], [-5.253, 8.942, 19.18], [-5.489, 5.238, 19.114], [-12.416, 6.954, 19.172], [-8.482, 9.184, 19.187], [-2.724, 1.24, 19.134], [0.8, 4.191, 19.2], [-1.981, 8.188, 19.059], [-2.477, 4.975, 19.144], [-6.746, 10.836, 20.677], [-7.017, 7.337, 20.742], [-7.542, 4.184, 20.691], [2.843, 5.34, 20.816], [-10.53, 8.155, 20.704], [-0.54, 6.193, 20.718], [-1.109, 2.886, 20.7], [-3.862, 6.902, 20.715], [-4.202, 3.392, 20.751], [-9.071, 6.144, 22.236], [-5.311, 9.016, 22.216], [-5.506, 5.324, 22.324], [-12.561, 7.0, 22.309], [-8.463, 9.172, 22.188], [-2.795, 1.25, 22.294], [0.786, 4.244, 22.316], [-1.914, 8.168, 22.298], [-2.493, 5.04, 22.347]]}, "structure_relaxed_in_r2scan": {"lattice_angstrom": [[4.248, 6.001, 0.0], [-12.744, 6.001, 0.0], [0.579, -2.625, 39.498]], "species": ["Sc", "Sc", "Sc", "Sc", "Sc", "Sc", "Sc", "Sc", "Sc", "Pt", "Pt", "Pt", "Pt", "Pt", "Pt", "Pt", "Pt", "Pt", "Sc", "In", "Sc", "Sc", "Sc", "Sc", "Sc", "Sc", "Sc", "P", "P", "P", "P", "In", "As", "As", "In", "As", "In", "In", "In", "As", "In", "In", "P", "P", "P", "In", "P", "In", "As", "As", "As", "As", "In", "In", "In", "In", "In", "P", "In", "P", "In", "P", "In", "P", "As", "As", "As", "As", "In", "In", "In", "In", "In", "P", "In", "P", "In", "P", "In", "P", "As", "As", "As", "As", "In", "In", "In", "In", "In", "P", "In", "P", "In", "P", "In", "P", "As", "In", "In", "In", "In", "As", "As", "As", "In", "P", "P", "P", "In", "P", "In", "In", "In", "In", "In", "Sc", "In", "As", "As", "As", "As", "P", "P", "P", "Sc", "Sc", "Sc", "Sc", "Sc", "Sc", "Sc", "In", "Sc", "Pt", "Pt", "Pt", "Pt", "Pt", "Pt", "Pt", "Pt", "Pt", "Sc", "Sc", "Sc", "Sc", "Sc", "Sc", "Sc", "Sc", "Sc", "Pt", "Pt", "Pt", "Pt", "Pt", "Pt", "Pt", "Pt", "Pt", "Sc", "Sc", "Sc", "Sc", "Sc", "Sc", "Sc", "Sc", "Sc", "Pt", "Pt", "Pt", "Pt", "Pt", "Pt", "Pt", "Pt", "Pt"], "cartesian_positions_angstrom": [[-11.595, 7.384, -15.753], [1.615, 4.756, -15.639], [-1.622, 5.5, -15.624], [-8.132, 6.81, -15.617], [-7.657, 9.941, -15.661], [-5.283, 2.794, -15.552], [-4.815, 6.116, -15.526], [-2.066, 2.028, -15.479], [-4.315, 9.503, -15.496], [-10.155, 5.516, -14.409], [-9.766, 8.74, -14.322], [3.677, 5.68, -14.176], [-3.452, 4.295, -14.046], [-0.257, 3.619, -14.044], [-6.114, 7.996, -14.043], [0.182, 6.638, -13.981], [-2.874, 7.566, -13.966], [-6.545, 4.646, -13.818], [-11.772, 7.415, -12.745], [-2.051, 1.992, -12.505], [-8.154, 6.655, -12.367], [1.643, 4.859, -12.368], [-7.785, 9.902, -12.398], [-4.938, 2.786, -12.35], [-1.545, 5.213, -12.226], [-4.76, 6.019, -12.203], [-4.229, 9.479, -12.152], [-10.23, 5.447, -12.05], [-9.802, 8.67, -11.885], [-6.216, 7.964, -11.524], [-2.668, 7.414, -11.459], [-0.496, 0.351, -10.571], [-0.008, 4.734, -9.886], [-4.362, 4.507, -9.86], [-2.158, 2.998, -9.696], [-8.301, 4.817, -9.668], [1.438, 2.476, -9.666], [-2.222, 8.977, -9.309], [-6.256, 9.358, -9.29], [-8.775, 10.146, -9.219], [-4.282, 5.952, -7.542], [0.065, 6.008, -7.538], [-2.116, 1.574, -7.486], [-6.3, 7.548, -7.438], [-10.655, 7.474, -7.385], [-8.455, 6.149, -7.393], [-2.131, 7.382, -7.368], [-0.016, 0.036, -7.366], [-8.496, 4.501, -5.309], [-4.248, 4.501, -5.309], [-8.496, 10.502, -5.309], [0.0, 4.501, -5.309], [-6.372, 8.954, -5.309], [-2.124, 8.954, -5.309], [-10.62, 8.954, -5.309], [-2.124, 2.953, -5.309], [-8.496, 6.048, -3.186], [-6.372, 7.501, -3.186], [-4.248, 6.048, -3.186], [-2.124, 7.501, -3.186], [0.0, 0.047, -3.186], [-10.62, 7.501, -3.186], [0.0, 6.048, -3.186], [-2.124, 1.5, -3.186], [-8.496, 4.501, -1.062], [-4.248, 4.501, -1.062], [-8.496, 10.502, -1.062], [0.0, 4.501, -1.062], [-6.372, 8.954, -1.062], [-2.124, 8.954, -1.062], [-10.62, 8.954, -1.062], [-2.124, 2.953, -1.062], [-8.496, 6.048, 1.062], [-6.372, 7.501, 1.062], [-4.248, 6.048, 1.062], [-2.124, 7.501, 1.062], [0.0, 0.047, 1.062], [-10.62, 7.501, 1.062], [0.0, 6.048, 1.062], [-2.124, 1.5, 1.062], [-8.496, 4.501, 3.186], [-4.248, 4.501, 3.186], [-8.496, 10.502, 3.186], [0.0, 4.501, 3.186], [-6.372, 8.954, 3.186], [-2.124, 8.954, 3.186], [-10.62, 8.954, 3.186], [-2.124, 2.953, 3.186], [-8.496, 6.048, 5.309], [-6.372, 7.501, 5.309], [-4.248, 6.048, 5.309], [-2.124, 7.501, 5.309], [0.0, 0.047, 5.309], [-10.62, 7.501, 5.309], [0.0, 6.048, 5.309], [-2.124, 1.5, 5.309], [-8.491, 4.47, 7.356], [-6.398, 8.971, 7.402], [-2.093, 8.961, 7.415], [-2.136, 2.932, 7.431], [-10.618, 8.984, 7.435], [-0.023, 4.495, 7.458], [-4.226, 4.529, 7.481], [-8.496, 10.56, 7.518], [-8.548, 6.019, 9.488], [-2.155, 1.416, 9.527], [-6.39, 7.482, 9.493], [-2.039, 7.564, 9.571], [-4.19, 6.158, 9.568], [-10.608, 7.616, 9.608], [-0.039, 5.97, 9.646], [-12.683, 6.063, 9.735], [-4.975, 9.931, 11.204], [-6.436, 3.377, 11.434], [-2.263, 2.998, 11.483], [-7.324, 8.26, 11.745], [2.045, 2.999, 11.803], [-4.194, 4.802, 11.888], [-0.149, 4.519, 11.931], [-8.489, 10.654, 11.99], [-8.617, 6.182, 12.878], [-5.434, 8.598, 13.619], [-2.511, 1.329, 13.574], [-1.929, 7.957, 13.734], [-3.943, 6.5, 14.168], [-4.053, 3.338, 14.262], [-0.457, 5.978, 14.234], [-6.629, 10.84, 14.261], [-7.611, 4.017, 14.297], [2.847, 5.107, 14.374], [-0.363, 2.65, 14.378], [-10.183, 7.931, 14.461], [-7.137, 7.111, 14.891], [-2.38, 4.77, 15.924], [-5.473, 5.085, 15.862], [-12.32, 6.513, 15.952], [-2.654, 1.417, 16.037], [-5.406, 8.892, 16.177], [-8.389, 9.417, 16.062], [0.75, 4.402, 16.104], [-1.929, 8.121, 16.164], [-9.133, 6.086, 16.383], [-10.522, 8.203, 17.478], [-3.901, 6.798, 17.456], [-4.161, 3.374, 17.56], [-0.94, 2.805, 17.536], [-0.558, 6.211, 17.543], [2.816, 5.409, 17.597], [-7.551, 4.179, 17.532], [-6.702, 10.76, 17.694], [-7.146, 7.435, 17.802], [-9.174, 6.28, 19.314], [-5.146, 8.79, 19.214], [-5.557, 5.353, 19.178], [-12.375, 6.828, 19.178], [-8.598, 9.345, 19.205], [-2.784, 1.392, 19.11], [0.812, 4.223, 19.204], [-1.954, 8.204, 19.128], [-2.391, 4.838, 19.166], [-6.702, 10.759, 20.73], [-7.099, 7.43, 20.788], [-7.57, 4.226, 20.723], [2.78, 5.417, 20.764], [-10.556, 8.157, 20.724], [-0.518, 6.195, 20.732], [-1.025, 2.839, 20.72], [-3.792, 6.843, 20.731], [-4.224, 3.439, 20.753], [-9.127, 6.202, 22.273], [-5.176, 8.8, 22.237], [-5.53, 5.374, 22.362], [-12.452, 6.798, 22.322], [-8.636, 9.417, 22.264], [-2.809, 1.38, 22.291], [0.827, 4.222, 22.325], [-1.892, 8.194, 22.303], [-2.404, 4.923, 22.362]]}}, {"contact_face": "(210)", "contact_strains_percent": [5.5, 0.1], "area_angstrom2": 76.5, "formula": "As18In36P21Pt23Sc29", "electron_barrier_eV": 0.05, "hole_barrier_eV": 0.7, "interface_energy_J_per_m2": 0.08, "rough_electron_barriers_at_the_semiconductors_upper_and_lower_faces_from_the_field_in_its_middle_eV": [0.15, -0.06], "k_mesh": [4, 4, 1], "largest_force_eV_per_angstrom": 0.093, "relaxation_settled": true, "thickest_mixed_layer_angstrom": 1.8, "contact_atoms": 52, "contact_atoms_over_3.6_angstrom_from_the_semiconductors": 25, "structure_from_the_learned_potential": {"lattice_angstrom": [[4.248, 6.001, 0.0], [-8.496, 6.001, 0.0], [2.032, -2.568, 38.807]], "species": ["Sc", "Sc", "Sc", "Pt", "Pt", "Pt", "Sc", "Sc", "Sc", "Pt", "Pt", "Pt", "P", "P", "Sc", "Sc", "In", "As", "P", "Sc", "Sc", "As", "As", "In", "In", "In", "P", "In", "In", "In", "P", "P", "As", "As", "As", "In", "In", "In", "In", "P", "In", "P", "In", "P", "As", "As", "As", "In", "In", "In", "In", "P", "In", "P", "In", "P", "As", "As", "As", "In", "In", "In", "In", "P", "In", "P", "In", "P", "In", "In", "In", "As", "As", "As", "P", "In", "P", "P", "In", "In", "In", "In", "As", "As", "In", "As", "In", "In", "Sc", "Sc", "P", "P", "Sc", "Sc", "P", "Pt", "Pt", "Sc", "Sc", "Sc", "Pt", "Pt", "Pt", "Sc", "Sc", "Sc", "Pt", "Pt", "Pt", "Sc", "Sc", "Sc", "Pt", "Pt", "Pt", "Sc", "Sc", "Sc", "Pt", "Pt", "Pt", "Sc", "Sc", "Sc", "Pt", "Pt", "Pt"], "cartesian_positions_angstrom": [[-4.428, 4.694, -15.444], [-1.505, 2.655, -15.26], [-7.085, 6.65, -15.294], [1.129, 3.361, -14.754], [-1.8, 5.47, -14.73], [-4.333, 7.32, -14.809], [-1.812, 8.271, -14.016], [-4.587, 10.031, -13.923], [1.13, 6.354, -13.608], [-3.483, 3.356, -13.465], [-0.384, 0.857, -13.352], [-6.135, 5.057, -13.306], [1.716, 3.965, -12.547], [-1.215, 6.215, -12.483], [-3.749, 5.884, -12.278], [-0.814, 3.69, -12.139], [-6.599, 7.348, -11.822], [-3.068, 9.284, -11.743], [2.193, 7.461, -11.345], [-0.312, 8.444, -11.243], [3.486, 5.209, -11.016], [-4.172, 4.669, -9.694], [0.023, 4.544, -9.622], [-6.223, 9.008, -9.319], [-2.045, 3.02, -9.151], [-2.57, 9.798, -9.128], [-2.153, 7.669, -7.561], [-4.164, 11.818, -7.585], [-0.075, 6.054, -7.462], [-4.196, 6.103, -7.411], [-6.387, 7.426, -7.339], [2.178, 7.315, -7.327], [-4.248, 4.501, -5.309], [-4.248, 10.502, -5.309], [0.0, 4.501, -5.309], [-2.124, 8.954, -5.309], [-6.372, 8.954, -5.309], [-2.124, 2.953, -5.309], [-4.248, 6.048, -3.186], [-2.124, 7.501, -3.186], [0.0, 0.047, -3.186], [-6.372, 7.501, -3.186], [0.0, 6.048, -3.186], [-2.124, 1.5, -3.186], [-4.248, 4.501, -1.062], [-4.248, 10.502, -1.062], [0.0, 4.501, -1.062], [-2.124, 8.954, -1.062], [-6.372, 8.954, -1.062], [-2.124, 2.953, -1.062], [-4.248, 6.048, 1.062], [-2.124, 7.501, 1.062], [0.0, 0.047, 1.062], [-6.372, 7.501, 1.062], [0.0, 6.048, 1.062], [-2.124, 1.5, 1.062], [-4.248, 4.501, 3.186], [-4.248, 10.502, 3.186], [0.0, 4.501, 3.186], [-2.124, 8.954, 3.186], [-6.372, 8.954, 3.186], [-2.124, 2.953, 3.186], [-4.248, 6.048, 5.309], [-2.124, 7.501, 5.309], [0.0, 0.047, 5.309], [-6.372, 7.501, 5.309], [0.0, 6.048, 5.309], [-2.124, 1.5, 5.309], [-2.137, 2.973, 7.393], [-6.374, 8.968, 7.4], [-2.131, 8.974, 7.42], [-4.256, 4.511, 7.441], [-4.26, 10.525, 7.452], [-0.001, 4.53, 7.506], [-6.234, 7.398, 9.443], [-0.01, 0.212, 9.469], [-2.149, 1.628, 9.578], [-2.134, 7.516, 9.555], [0.033, 6.096, 9.666], [-4.076, 5.795, 9.771], [-2.643, 3.588, 11.278], [-6.405, 8.932, 11.451], [-4.383, 10.74, 11.679], [-0.052, 4.526, 11.882], [-2.512, 8.6, 11.854], [-4.964, 7.08, 12.931], [2.338, 6.237, 13.437], [0.062, 8.307, 13.469], [-7.119, 5.706, 13.592], [-0.267, 4.655, 14.631], [0.19, 1.943, 14.743], [-2.839, 4.463, 14.867], [-2.916, 7.11, 14.683], [-5.767, 8.739, 14.979], [-3.273, 9.737, 15.369], [-0.54, 7.288, 15.938], [2.064, 5.29, 16.002], [-2.162, 2.159, 16.156], [-5.036, 4.21, 16.273], [-7.92, 6.076, 16.584], [0.678, 2.84, 17.075], [-5.281, 6.985, 17.17], [-2.442, 5.255, 17.136], [-2.557, 7.948, 17.733], [-5.264, 9.742, 17.892], [0.281, 5.68, 17.891], [0.309, 8.555, 18.437], [-2.606, 10.623, 18.732], [2.916, 6.697, 18.519], [-4.233, 5.373, 19.19], [-7.048, 7.365, 19.325], [-1.364, 3.38, 19.071], [-1.695, 6.306, 19.834], [-4.292, 8.221, 19.996], [1.473, 4.061, 19.955], [-1.636, 8.975, 20.666], [-4.5, 10.977, 20.716], [1.118, 6.915, 20.609], [-3.142, 3.679, 21.154], [-6.11, 5.758, 21.468], [-0.509, 1.766, 21.346], [-3.449, 6.477, 22.023], [-6.224, 8.533, 22.179], [-0.542, 4.535, 21.921], [-0.89, 7.27, 22.674], [-3.546, 9.251, 22.852], [2.168, 5.223, 22.788]]}, "structure_relaxed_in_r2scan": {"lattice_angstrom": [[4.248, 6.001, 0.0], [-8.496, 6.001, 0.0], [1.986, -2.64, 38.796]], "species": ["Sc", "Sc", "Sc", "Pt", "Pt", "Pt", "Sc", "Sc", "Sc", "Pt", "Pt", "Pt", "P", "P", "Sc", "Sc", "In", "As", "P", "Sc", "Sc", "As", "As", "In", "In", "In", "P", "In", "In", "In", "P", "P", "As", "As", "As", "In", "In", "In", "In", "P", "In", "P", "In", "P", "As", "As", "As", "In", "In", "In", "In", "P", "In", "P", "In", "P", "As", "As", "As", "In", "In", "In", "In", "P", "In", "P", "In", "P", "In", "In", "In", "As", "As", "As", "P", "In", "P", "P", "In", "In", "In", "In", "As", "As", "In", "As", "In", "In", "Sc", "Sc", "P", "P", "Sc", "Sc", "P", "Pt", "Pt", "Sc", "Sc", "Sc", "Pt", "Pt", "Pt", "Sc", "Sc", "Sc", "Pt", "Pt", "Pt", "Sc", "Sc", "Sc", "Pt", "Pt", "Pt", "Sc", "Sc", "Sc", "Pt", "Pt", "Pt", "Sc", "Sc", "Sc", "Pt", "Pt", "Pt"], "cartesian_positions_angstrom": [[-4.414, 4.736, -15.435], [-1.477, 2.686, -15.3], [-7.098, 6.702, -15.314], [1.148, 3.363, -14.778], [-1.795, 5.458, -14.78], [-4.369, 7.371, -14.798], [-1.83, 8.28, -14.038], [-4.598, 10.11, -13.951], [1.099, 6.349, -13.612], [-3.464, 3.316, -13.496], [-0.476, 0.91, -13.362], [-6.164, 5.108, -13.368], [1.71, 3.936, -12.559], [-1.275, 6.191, -12.531], [-3.81, 5.822, -12.273], [-0.811, 3.704, -12.083], [-6.683, 7.307, -11.806], [-3.03, 9.34, -11.769], [2.169, 7.424, -11.35], [-0.296, 8.44, -11.306], [3.498, 5.189, -11.034], [-4.188, 4.637, -9.681], [0.005, 4.488, -9.598], [-6.191, 9.003, -9.362], [-2.079, 2.987, -9.152], [-2.569, 9.852, -9.124], [-2.146, 7.688, -7.562], [-4.142, 11.856, -7.58], [-0.094, 6.05, -7.48], [-4.187, 6.122, -7.413], [-6.371, 7.449, -7.349], [2.163, 7.305, -7.307], [-4.248, 4.501, -5.309], [-4.248, 10.502, -5.309], [0.0, 4.501, -5.309], [-2.124, 8.954, -5.309], [-6.372, 8.954, -5.309], [-2.124, 2.953, -5.309], [-4.248, 6.048, -3.186], [-2.124, 7.501, -3.186], [0.0, 0.047, -3.186], [-6.372, 7.501, -3.186], [0.0, 6.048, -3.186], [-2.124, 1.5, -3.186], [-4.248, 4.501, -1.062], [-4.248, 10.502, -1.062], [0.0, 4.501, -1.062], [-2.124, 8.954, -1.062], [-6.372, 8.954, -1.062], [-2.124, 2.953, -1.062], [-4.248, 6.048, 1.062], [-2.124, 7.501, 1.062], [0.0, 0.047, 1.062], [-6.372, 7.501, 1.062], [0.0, 6.048, 1.062], [-2.124, 1.5, 1.062], [-4.248, 4.501, 3.186], [-4.248, 10.502, 3.186], [0.0, 4.501, 3.186], [-2.124, 8.954, 3.186], [-6.372, 8.954, 3.186], [-2.124, 2.953, 3.186], [-4.248, 6.048, 5.309], [-2.124, 7.501, 5.309], [0.0, 0.047, 5.309], [-6.372, 7.501, 5.309], [0.0, 6.048, 5.309], [-2.124, 1.5, 5.309], [-2.143, 2.972, 7.398], [-6.365, 8.957, 7.414], [-2.13, 8.96, 7.439], [-4.263, 4.509, 7.425], [-4.253, 10.526, 7.447], [0.005, 4.526, 7.498], [-6.214, 7.386, 9.448], [0.005, 0.21, 9.477], [-2.13, 1.634, 9.578], [-2.111, 7.501, 9.567], [0.057, 6.092, 9.666], [-4.051, 5.768, 9.774], [-2.659, 3.578, 11.316], [-6.403, 8.917, 11.462], [-4.358, 10.697, 11.652], [-0.023, 4.532, 11.891], [-2.538, 8.585, 11.866], [-5.037, 7.054, 13.006], [2.304, 6.222, 13.403], [0.065, 8.229, 13.449], [-7.271, 5.761, 13.613], [-0.256, 4.668, 14.65], [0.207, 2.037, 14.842], [-2.814, 4.533, 14.894], [-2.884, 7.164, 14.646], [-5.756, 8.746, 15.018], [-3.273, 9.75, 15.368], [-0.518, 7.309, 15.916], [2.128, 5.346, 15.998], [-2.174, 2.208, 16.18], [-5.028, 4.233, 16.265], [-7.917, 6.111, 16.641], [0.696, 2.915, 17.154], [-5.322, 6.976, 17.235], [-2.318, 5.27, 17.148], [-2.535, 7.933, 17.733], [-5.267, 9.753, 17.904], [0.316, 5.712, 17.899], [0.25, 8.583, 18.432], [-2.554, 10.608, 18.699], [2.92, 6.696, 18.582], [-4.195, 5.364, 19.16], [-7.06, 7.351, 19.344], [-1.394, 3.384, 19.096], [-1.634, 6.268, 19.857], [-4.319, 8.21, 19.996], [1.385, 4.051, 19.932], [-1.658, 8.953, 20.643], [-4.524, 10.963, 20.673], [1.095, 6.922, 20.626], [-3.222, 3.68, 21.185], [-6.095, 5.709, 21.413], [-0.526, 1.762, 21.338], [-3.454, 6.472, 21.999], [-6.243, 8.494, 22.166], [-0.599, 4.516, 21.932], [-0.898, 7.262, 22.677], [-3.584, 9.252, 22.806], [2.144, 5.186, 22.742]]}}, {"contact_face": "(100)", "contact_strains_percent": [5.5, -0.5], "area_angstrom2": 102.0, "formula": "As25In49P28Pt36Sc44", "electron_barrier_eV": -0.28, "hole_barrier_eV": 1.03, "interface_energy_J_per_m2": 0.18, "rough_electron_barriers_at_the_semiconductors_upper_and_lower_faces_from_the_field_in_its_middle_eV": [-0.07, -0.49], "k_mesh": [4, 4, 1], "largest_force_eV_per_angstrom": 0.056, "relaxation_settled": true, "thickest_mixed_layer_angstrom": 2.4, "contact_atoms": 80, "contact_atoms_over_3.6_angstrom_from_the_semiconductors": 45, "structure_from_the_learned_potential": {"lattice_angstrom": [[8.496, 6.001, 0.0], [-8.496, 6.001, 0.0], [4.645, 0.792, 40.788]], "species": ["Sc", "Sc", "Sc", "Sc", "Sc", "Sc", "Sc", "Sc", "Sc", "Pt", "Pt", "Pt", "Pt", "Pt", "Pt", "Pt", "Pt", "Pt", "P", "Sc", "In", "Sc", "Sc", "P", "Sc", "Sc", "Sc", "Sc", "P", "P", "As", "As", "As", "As", "In", "In", "In", "In", "In", "P", "In", "In", "In", "P", "P", "P", "As", "As", "As", "As", "In", "In", "In", "In", "In", "P", "In", "P", "In", "P", "In", "P", "As", "As", "As", "As", "In", "In", "In", "In", "In", "P", "In", "P", "In", "P", "In", "P", "As", "As", "As", "As", "In", "In", "In", "In", "In", "P", "In", "P", "In", "P", "In", "P", "In", "In", "In", "As", "As", "In", "As", "As", "P", "In", "In", "P", "In", "P", "In", "P", "As", "As", "In", "As", "In", "In", "As", "In", "Sc", "In", "In", "In", "In", "P", "As", "P", "P", "P", "Sc", "Sc", "Sc", "Sc", "Sc", "Sc", "Sc", "Sc", "Sc", "Pt", "Pt", "Pt", "Pt", "Pt", "Pt", "Pt", "Pt", "Pt", "Sc", "Sc", "Sc", "Sc", "Sc", "Sc", "Sc", "Sc", "Sc", "Pt", "Pt", "Pt", "Pt", "Pt", "Pt", "Pt", "Pt", "Pt", "Sc", "Sc", "Sc", "Sc", "Sc", "Sc", "Sc", "Sc", "Sc", "Pt", "Pt", "Pt", "Pt", "Pt", "Pt", "Pt", "Pt", "Pt"], "cartesian_positions_angstrom": [[-1.59, 5.688, -15.46], [1.047, 3.792, -15.425], [5.661, 4.27, -15.364], [2.976, 6.29, -15.42], [0.062, 8.407, -15.385], [-3.623, 2.894, -15.295], [-4.585, 7.648, -15.19], [-0.823, 1.008, -14.996], [-6.446, 5.089, -15.036], [2.389, 8.462, -14.065], [-3.643, 5.194, -13.983], [3.332, 4.134, -13.894], [-1.06, 3.554, -13.757], [-2.144, 7.858, -13.826], [-0.825, 10.454, -13.808], [1.61, 1.747, -13.743], [0.438, 6.172, -13.708], [5.141, 6.514, -13.636], [1.877, 10.357, -12.572], [1.146, 3.971, -12.154], [2.757, 6.505, -12.1], [5.331, 4.177, -12.134], [-4.261, 3.197, -12.135], [-1.964, 1.904, -12.206], [-1.653, 5.487, -11.996], [-4.829, 6.375, -11.994], [0.073, 8.534, -12.016], [-0.04, 0.072, -11.882], [-2.558, 7.763, -11.421], [1.743, 1.693, -11.239], [-4.196, 4.58, -9.787], [-0.052, 4.73, -9.738], [-0.011, 10.391, -9.688], [4.225, 4.751, -9.659], [2.246, 8.687, -9.683], [-2.032, 2.911, -9.634], [2.155, 3.193, -9.212], [-2.23, 9.085, -9.167], [-0.01, 11.955, -7.502], [-2.076, 1.508, -7.496], [-4.271, 5.973, -7.478], [0.029, 6.07, -7.42], [4.274, 6.103, -7.393], [2.149, 7.514, -7.412], [-6.392, 7.448, -7.395], [-2.157, 7.405, -7.332], [-4.248, 4.501, -5.309], [0.0, 10.502, -5.309], [0.0, 4.501, -5.309], [4.248, 4.501, -5.309], [2.124, 8.954, -5.309], [-2.124, 8.954, -5.309], [-2.124, 2.953, -5.309], [2.124, 2.953, -5.309], [-4.248, 6.048, -3.186], [2.124, 7.501, -3.186], [0.0, 0.047, -3.186], [-2.124, 7.501, -3.186], [0.0, 6.048, -3.186], [-2.124, 1.5, -3.186], [4.248, 6.048, -3.186], [2.124, 1.5, -3.186], [-4.248, 4.501, -1.062], [0.0, 10.502, -1.062], [0.0, 4.501, -1.062], [4.248, 4.501, -1.062], [2.124, 8.954, -1.062], [-2.124, 8.954, -1.062], [-2.124, 2.953, -1.062], [2.124, 2.953, -1.062], [-4.248, 6.048, 1.062], [2.124, 7.501, 1.062], [0.0, 0.047, 1.062], [-2.124, 7.501, 1.062], [0.0, 6.048, 1.062], [-2.124, 1.5, 1.062], [4.248, 6.048, 1.062], [2.124, 1.5, 1.062], [-4.248, 4.501, 3.186], [0.0, 10.502, 3.186], [0.0, 4.501, 3.186], [4.248, 4.501, 3.186], [2.124, 8.954, 3.186], [-2.124, 8.954, 3.186], [-2.124, 2.953, 3.186], [2.124, 2.953, 3.186], [-4.248, 6.048, 5.309], [2.124, 7.501, 5.309], [0.0, 0.047, 5.309], [-2.124, 7.501, 5.309], [0.0, 6.048, 5.309], [-2.124, 1.5, 5.309], [4.248, 6.048, 5.309], [2.124, 1.5, 5.309], [2.117, 8.988, 7.379], [-2.124, 2.948, 7.422], [2.122, 2.946, 7.416], [-0.002, 4.482, 7.418], [4.249, 4.481, 7.428], [-2.125, 8.945, 7.441], [-4.244, 4.509, 7.446], [-0.01, 10.517, 7.5], [2.136, 7.523, 9.459], [0.031, 6.062, 9.489], [4.252, 6.047, 9.518], [6.358, 7.532, 9.566], [-4.3, 6.059, 9.55], [2.098, 1.528, 9.586], [-0.042, 0.083, 9.624], [-2.14, 7.467, 9.62], [-4.211, 4.376, 11.653], [0.021, 4.654, 11.719], [-2.161, 8.957, 11.728], [4.247, 4.55, 11.709], [2.054, 8.722, 11.738], [2.076, 2.948, 11.735], [-0.007, 10.494, 11.831], [-2.073, 2.545, 11.983], [-2.085, 5.603, 12.948], [1.539, 6.455, 13.435], [4.97, 6.398, 13.541], [-4.961, 5.396, 13.986], [1.39, 1.492, 14.048], [-2.211, 7.905, 14.244], [-0.445, 11.081, 14.237], [-1.654, 3.871, 14.799], [2.424, 9.027, 15.18], [3.417, 4.122, 15.27], [0.851, 4.221, 15.608], [-1.294, 1.431, 15.599], [0.031, 8.486, 15.794], [5.908, 4.256, 15.816], [-4.614, 7.678, 15.968], [3.133, 6.579, 16.007], [-1.823, 6.094, 16.222], [-3.825, 3.532, 16.205], [-6.982, 5.342, 16.177], [1.101, 1.926, 16.954], [0.613, 6.083, 17.593], [-1.335, 3.65, 17.6], [5.304, 7.187, 17.61], [3.32, 4.07, 17.681], [2.223, 8.739, 17.68], [-0.432, 10.472, 17.764], [-3.981, 5.62, 17.846], [-2.507, 8.251, 17.783], [-0.703, 1.061, 18.889], [0.974, 3.734, 19.101], [-4.857, 7.812, 19.181], [2.942, 6.469, 19.149], [-0.03, 8.31, 19.189], [5.653, 4.619, 19.094], [-3.726, 3.218, 19.261], [-1.749, 5.826, 19.369], [-6.494, 5.036, 19.2], [-4.132, 5.59, 20.865], [-2.479, 8.272, 20.778], [-0.413, 10.704, 20.739], [-1.377, 3.502, 20.821], [0.666, 5.978, 20.811], [2.266, 8.741, 20.732], [1.489, 1.279, 20.816], [3.321, 4.136, 20.718], [5.408, 6.946, 20.704], [-1.813, 5.84, 22.488], [-0.045, 8.362, 22.336], [-6.53, 5.058, 22.338], [1.014, 3.701, 22.327], [2.962, 6.449, 22.269], [-3.774, 3.225, 22.317], [-4.662, 7.816, 22.418], [5.688, 4.523, 22.268], [-0.812, 1.104, 22.221], [-4.166, 5.6, 23.988], [-2.387, 8.196, 24.071], [-0.448, 10.685, 23.76], [-1.377, 3.519, 23.858], [0.642, 5.988, 23.868], [2.254, 8.726, 23.841], [1.571, 1.393, 23.981], [3.312, 4.051, 23.89], [5.367, 6.954, 23.735]]}, "structure_relaxed_in_r2scan": {"lattice_angstrom": [[8.496, 6.001, 0.0], [-8.496, 6.001, 0.0], [4.665, 0.817, 40.751]], "species": ["Sc", "Sc", "Sc", "Sc", "Sc", "Sc", "Sc", "Sc", "Sc", "Pt", "Pt", "Pt", "Pt", "Pt", "Pt", "Pt", "Pt", "Pt", "P", "Sc", "In", "Sc", "Sc", "P", "Sc", "Sc", "Sc", "Sc", "P", "P", "As", "As", "As", "As", "In", "In", "In", "In", "In", "P", "In", "In", "In", "P", "P", "P", "As", "As", "As", "As", "In", "In", "In", "In", "In", "P", "In", "P", "In", "P", "In", "P", "As", "As", "As", "As", "In", "In", "In", "In", "In", "P", "In", "P", "In", "P", "In", "P", "As", "As", "As", "As", "In", "In", "In", "In", "In", "P", "In", "P", "In", "P", "In", "P", "In", "In", "In", "As", "As", "In", "As", "As", "P", "In", "In", "P", "In", "P", "In", "P", "As", "As", "In", "As", "In", "In", "As", "In", "Sc", "In", "In", "In", "In", "P", "As", "P", "P", "P", "Sc", "Sc", "Sc", "Sc", "Sc", "Sc", "Sc", "Sc", "Sc", "Pt", "Pt", "Pt", "Pt", "Pt", "Pt", "Pt", "Pt", "Pt", "Sc", "Sc", "Sc", "Sc", "Sc", "Sc", "Sc", "Sc", "Sc", "Pt", "Pt", "Pt", "Pt", "Pt", "Pt", "Pt", "Pt", "Pt", "Sc", "Sc", "Sc", "Sc", "Sc", "Sc", "Sc", "Sc", "Sc", "Pt", "Pt", "Pt", "Pt", "Pt", "Pt", "Pt", "Pt", "Pt"], "cartesian_positions_angstrom": [[-1.639, 5.677, -15.41], [0.994, 3.768, -15.414], [5.58, 4.302, -15.382], [2.931, 6.284, -15.382], [0.054, 8.388, -15.374], [-3.657, 2.928, -15.31], [-4.643, 7.65, -15.213], [-0.869, 1.004, -15.066], [-6.561, 5.118, -14.99], [2.425, 8.543, -14.095], [-3.68, 5.178, -13.935], [3.302, 4.122, -13.899], [-1.081, 3.531, -13.672], [-2.265, 7.916, -13.921], [-0.874, 10.454, -13.859], [1.559, 1.712, -13.766], [0.414, 6.196, -13.692], [5.116, 6.567, -13.624], [2.018, 10.335, -12.48], [1.154, 3.984, -12.157], [2.742, 6.54, -12.12], [5.308, 4.268, -12.149], [-4.191, 3.161, -12.082], [-1.934, 1.841, -12.175], [-1.619, 5.52, -11.97], [-4.8, 6.364, -11.93], [0.096, 8.57, -12.08], [0.016, 0.021, -11.986], [-2.538, 7.814, -11.502], [1.73, 1.676, -11.246], [-4.098, 4.585, -9.759], [-0.04, 4.684, -9.719], [0.023, 10.431, -9.691], [4.224, 4.764, -9.652], [2.252, 8.735, -9.723], [-1.969, 2.846, -9.618], [2.184, 3.17, -9.233], [-2.203, 9.137, -9.204], [0.003, 11.959, -7.508], [-2.075, 1.489, -7.444], [-4.241, 5.979, -7.488], [0.037, 6.067, -7.449], [4.266, 6.11, -7.396], [2.143, 7.533, -7.422], [-6.371, 7.447, -7.386], [-2.137, 7.434, -7.357], [-4.248, 4.501, -5.309], [0.0, 10.502, -5.309], [0.0, 4.501, -5.309], [4.248, 4.501, -5.309], [2.124, 8.954, -5.309], [-2.124, 8.954, -5.309], [-2.124, 2.953, -5.309], [2.124, 2.953, -5.309], [-4.248, 6.048, -3.186], [2.124, 7.501, -3.186], [0.0, 0.047, -3.186], [-2.124, 7.501, -3.186], [0.0, 6.048, -3.186], [-2.124, 1.5, -3.186], [4.248, 6.048, -3.186], [2.124, 1.5, -3.186], [-4.248, 4.501, -1.062], [0.0, 10.502, -1.062], [0.0, 4.501, -1.062], [4.248, 4.501, -1.062], [2.124, 8.954, -1.062], [-2.124, 8.954, -1.062], [-2.124, 2.953, -1.062], [2.124, 2.953, -1.062], [-4.248, 6.048, 1.062], [2.124, 7.501, 1.062], [0.0, 0.047, 1.062], [-2.124, 7.501, 1.062], [0.0, 6.048, 1.062], [-2.124, 1.5, 1.062], [4.248, 6.048, 1.062], [2.124, 1.5, 1.062], [-4.248, 4.501, 3.186], [0.0, 10.502, 3.186], [0.0, 4.501, 3.186], [4.248, 4.501, 3.186], [2.124, 8.954, 3.186], [-2.124, 8.954, 3.186], [-2.124, 2.953, 3.186], [2.124, 2.953, 3.186], [-4.248, 6.048, 5.309], [2.124, 7.501, 5.309], [0.0, 0.047, 5.309], [-2.124, 7.501, 5.309], [0.0, 6.048, 5.309], [-2.124, 1.5, 5.309], [4.248, 6.048, 5.309], [2.124, 1.5, 5.309], [2.128, 8.992, 7.393], [-2.126, 2.949, 7.439], [2.127, 2.947, 7.435], [0.001, 4.488, 7.414], [4.251, 4.488, 7.419], [-2.123, 8.947, 7.458], [-4.237, 4.519, 7.439], [-0.007, 10.519, 7.484], [2.167, 7.535, 9.458], [0.062, 6.078, 9.496], [4.272, 6.03, 9.549], [6.362, 7.548, 9.568], [-4.279, 6.04, 9.591], [2.108, 1.509, 9.57], [-0.046, 0.085, 9.629], [-2.121, 7.46, 9.596], [-4.204, 4.355, 11.683], [0.085, 4.688, 11.711], [-2.136, 8.936, 11.723], [4.244, 4.492, 11.706], [2.044, 8.702, 11.775], [2.073, 2.905, 11.74], [0.001, 10.493, 11.823], [-2.114, 2.45, 12.058], [-2.036, 5.504, 12.988], [1.565, 6.447, 13.473], [4.824, 6.392, 13.535], [-4.898, 5.406, 14.007], [1.439, 1.471, 14.083], [-2.204, 7.858, 14.222], [-0.392, 11.043, 14.242], [-1.551, 3.748, 14.789], [2.422, 8.987, 15.316], [3.421, 4.09, 15.361], [0.872, 4.204, 15.698], [-1.221, 1.331, 15.699], [0.026, 8.453, 15.796], [5.938, 4.165, 15.737], [-4.596, 7.646, 15.997], [3.168, 6.559, 16.04], [-1.857, 6.047, 16.202], [-3.75, 3.441, 16.162], [-6.926, 5.316, 16.194], [1.156, 1.895, 17.033], [0.536, 6.17, 17.595], [-1.326, 3.636, 17.621], [5.329, 7.144, 17.631], [3.276, 4.049, 17.752], [2.31, 8.832, 17.788], [-0.496, 10.589, 17.705], [-4.003, 5.543, 17.845], [-2.472, 8.214, 17.778], [-0.737, 1.122, 18.968], [0.956, 3.795, 19.131], [-4.824, 7.803, 19.181], [2.91, 6.479, 19.146], [-0.026, 8.412, 19.167], [5.626, 4.595, 19.062], [-3.75, 3.192, 19.256], [-1.778, 5.835, 19.347], [-6.568, 5.14, 19.21], [-4.176, 5.527, 20.855], [-2.42, 8.198, 20.826], [-0.468, 10.776, 20.718], [-1.407, 3.521, 20.814], [0.624, 6.084, 20.798], [2.267, 8.814, 20.769], [1.48, 1.404, 20.826], [3.289, 4.137, 20.715], [5.399, 6.868, 20.707], [-1.855, 5.84, 22.488], [-0.046, 8.424, 22.332], [-6.59, 5.122, 22.304], [0.984, 3.793, 22.318], [2.927, 6.475, 22.261], [-3.772, 3.19, 22.311], [-4.679, 7.81, 22.386], [5.659, 4.515, 22.235], [-0.844, 1.148, 22.234], [-4.272, 5.54, 23.936], [-2.399, 8.207, 24.024], [-0.504, 10.763, 23.744], [-1.378, 3.494, 23.818], [0.594, 6.094, 23.87], [2.315, 8.787, 23.824], [1.538, 1.479, 23.95], [3.316, 4.092, 23.835], [5.33, 6.897, 23.755]]}}, {"contact_face": "(111)", "contact_strains_percent": [5.6, 3.3], "area_angstrom2": 102.0, "formula": "As24In44P25Pt34Sc38", "electron_barrier_eV": -0.41, "hole_barrier_eV": 1.16, "interface_energy_J_per_m2": 0.12, "k_mesh": [4, 2, 1], "largest_force_eV_per_angstrom": 0.075, "relaxation_settled": true, "thickest_mixed_layer_angstrom": 1.0, "contact_atoms": 72, "contact_atoms_over_3.6_angstrom_from_the_semiconductors": 43, "structure_from_the_learned_potential": {"lattice_angstrom": [[-8.496, 0.0, 0.0], [-4.248, -12.002, 0.0], [-0.733, 5.278, 37.659]], "species": ["Pt", "Pt", "Pt", "Pt", "Pt", "Sc", "Sc", "Sc", "Sc", "Sc", "Pt", "Pt", "Pt", "Pt", "P", "Sc", "In", "Sc", "In", "Sc", "P", "P", "P", "P", "In", "As", "As", "As", "In", "In", "In", "In", "As", "In", "P", "In", "P", "In", "P", "P", "In", "As", "As", "As", "As", "In", "In", "In", "In", "In", "P", "In", "P", "In", "P", "In", "P", "As", "As", "As", "As", "In", "In", "In", "In", "In", "P", "In", "P", "In", "P", "In", "P", "As", "As", "As", "As", "In", "In", "In", "In", "In", "P", "In", "P", "In", "P", "In", "P", "In", "In", "As", "As", "In", "As", "As", "In", "P", "In", "In", "In", "In", "P", "P", "P", "In", "As", "As", "As", "As", "Sc", "Sc", "Sc", "Sc", "Sc", "Pt", "Pt", "Pt", "Pt", "Pt", "Sc", "Sc", "Sc", "Sc", "Sc", "Pt", "Pt", "Pt", "Pt", "Pt", "Sc", "Sc", "Sc", "Sc", "Sc", "Pt", "Pt", "Pt", "Pt", "Pt", "Sc", "Sc", "Sc", "Sc", "Sc", "Pt", "Pt", "Pt", "Pt", "Pt", "Sc", "Sc", "Sc", "Sc", "Sc", "Pt", "Pt", "Pt", "Pt", "Pt", "Sc", "Sc", "Sc", "Sc", "Sc"], "cartesian_positions_angstrom": [[-4.09, -10.931, -15.502], [-4.213, -1.234, -15.142], [-8.18, -8.356, -15.14], [-8.544, -3.752, -14.977], [-4.278, -6.091, -15.05], [-1.347, -1.151, -14.464], [-9.774, -6.015, -14.043], [-10.064, -10.941, -14.144], [-5.697, -3.647, -14.222], [-5.379, -8.656, -14.073], [-7.129, -1.338, -13.778], [-2.778, -3.238, -13.401], [-7.419, -11.212, -13.436], [-6.756, -6.367, -13.488], [-2.836, -8.12, -13.155], [-8.281, -8.722, -12.44], [-4.556, -1.33, -12.377], [-4.217, -6.035, -12.145], [-12.524, -11.659, -12.01], [-8.387, -2.96, -12.134], [-10.616, -9.786, -11.811], [-6.062, -10.061, -11.881], [-6.284, -4.44, -11.643], [-2.043, -4.556, -11.613], [-8.336, -5.962, -11.296], [-8.448, -1.425, -9.754], [-4.293, -7.287, -9.686], [-4.232, -1.429, -9.69], [-6.211, -9.07, -9.487], [-6.28, -3.016, -9.43], [-10.782, -8.905, -9.389], [-2.146, -2.994, -9.484], [-8.458, -7.664, -9.362], [-8.496, -11.953, -7.465], [-10.644, -10.531, -7.449], [0.0, -0.007, -7.45], [-6.344, -10.545, -7.437], [-4.247, -5.959, -7.427], [-2.12, -4.495, -7.428], [-6.363, -4.506, -7.397], [-8.486, -5.908, -7.363], [-8.496, -7.501, -5.309], [-4.248, -7.501, -5.309], [-4.248, -1.5, -5.309], [-8.496, -1.5, -5.309], [-10.62, -9.049, -5.309], [-6.372, -9.049, -5.309], [-6.372, -3.048, -5.309], [-2.124, -3.048, -5.309], [-8.496, -5.954, -3.186], [-10.62, -10.502, -3.186], [-4.248, -5.954, -3.186], [-6.372, -10.502, -3.186], [-8.496, -11.955, -3.186], [-6.372, -4.501, -3.186], [-4.248, -11.955, -3.186], [-2.124, -4.501, -3.186], [-8.496, -7.501, -1.062], [-4.248, -7.501, -1.062], [-4.248, -1.5, -1.062], [-8.496, -1.5, -1.062], [-10.62, -9.049, -1.062], [-6.372, -9.049, -1.062], [-6.372, -3.048, -1.062], [-2.124, -3.048, -1.062], [-8.496, -5.954, 1.062], [-10.62, -10.502, 1.062], [-4.248, -5.954, 1.062], [-6.372, -10.502, 1.062], [-8.496, -11.955, 1.062], [-6.372, -4.501, 1.062], [-4.248, -11.955, 1.062], [-2.124, -4.501, 1.062], [-8.496, -7.501, 3.186], [-4.248, -7.501, 3.186], [-4.248, -1.5, 3.186], [-8.496, -1.5, 3.186], [-10.62, -9.049, 3.186], [-6.372, -9.049, 3.186], [-6.372, -3.048, 3.186], [-2.124, -3.048, 3.186], [-8.496, -5.954, 5.309], [-10.62, -10.502, 5.309], [-4.248, -5.954, 5.309], [-6.372, -10.502, 5.309], [-8.496, -11.955, 5.309], [-6.372, -4.501, 5.309], [-4.248, -11.955, 5.309], [-2.124, -4.501, 5.309], [-2.11, -2.989, 7.348], [-6.378, -3.078, 7.452], [-4.278, -7.563, 7.433], [-4.261, -1.516, 7.386], [-10.623, -9.059, 7.438], [-8.476, -1.475, 7.454], [-8.484, -7.53, 7.471], [-6.389, -9.108, 7.458], [-2.152, -4.596, 9.339], [-4.327, -5.977, 9.484], [-8.409, -5.854, 9.478], [-8.603, -11.86, 9.354], [-12.676, -11.884, 9.525], [-6.335, -4.395, 9.66], [-10.635, -10.357, 9.688], [-6.401, -10.463, 9.814], [-2.405, -3.204, 11.417], [-8.565, -1.686, 11.589], [-4.5, -1.478, 11.494], [-8.557, -6.995, 11.863], [-4.463, -7.243, 11.869], [-6.602, -8.75, 11.956], [-6.438, -3.319, 12.144], [-2.28, -0.13, 12.03], [-10.036, -10.648, 12.286], [-2.32, -5.916, 12.803], [-3.028, -8.683, 13.287], [-7.95, -5.203, 13.557], [-7.461, -0.515, 13.459], [-3.916, -3.658, 13.64], [-7.584, -10.457, 13.727], [-9.372, -3.037, 14.218], [-5.374, -5.834, 14.102], [-4.778, -0.98, 14.277], [-8.959, -8.115, 14.334], [-4.826, -10.495, 14.39], [-6.449, -3.264, 15.105], [-2.085, -0.745, 15.275], [-10.409, -10.564, 15.102], [-1.936, -5.504, 15.374], [-6.29, -8.23, 15.212], [-3.651, -3.397, 16.284], [-7.757, -0.855, 16.082], [-7.844, -10.482, 16.386], [-3.418, -8.044, 15.876], [-7.778, -5.572, 16.241], [-5.084, -0.836, 16.976], [-4.963, -10.468, 17.096], [-9.437, -8.12, 17.047], [-4.835, -5.927, 16.8], [-9.223, -3.209, 16.957], [-2.112, -5.736, 18.062], [-6.482, -3.063, 18.001], [-2.17, -0.843, 17.98], [-10.699, -10.437, 17.939], [-6.311, -8.02, 17.857], [-3.779, -2.902, 19.007], [-8.057, -0.875, 18.784], [-7.371, -10.356, 19.039], [-3.663, -8.106, 18.591], [-7.892, -5.299, 18.938], [-8.92, -7.971, 19.772], [-4.979, -5.451, 19.542], [-9.351, -3.148, 19.798], [-4.916, -0.625, 19.811], [-4.81, -10.427, 19.908], [-1.846, -5.564, 20.81], [-6.144, -3.142, 20.827], [-2.117, -0.748, 20.9], [-10.287, -10.204, 20.677], [-6.101, -7.932, 20.531], [-7.72, -10.414, 21.703], [-3.328, -7.894, 21.258], [-7.689, -5.48, 21.615], [-3.436, -3.174, 21.734], [-7.695, -0.815, 21.536]]}, "structure_relaxed_in_r2scan": {"lattice_angstrom": [[-8.496, 0.0, 0.0], [-4.248, -12.002, 0.0], [-0.752, 5.312, 37.657]], "species": ["Pt", "Pt", "Pt", "Pt", "Pt", "Sc", "Sc", "Sc", "Sc", "Sc", "Pt", "Pt", "Pt", "Pt", "P", "Sc", "In", "Sc", "In", "Sc", "P", "P", "P", "P", "In", "As", "As", "As", "In", "In", "In", "In", "As", "In", "P", "In", "P", "In", "P", "P", "In", "As", "As", "As", "As", "In", "In", "In", "In", "In", "P", "In", "P", "In", "P", "In", "P", "As", "As", "As", "As", "In", "In", "In", "In", "In", "P", "In", "P", "In", "P", "In", "P", "As", "As", "As", "As", "In", "In", "In", "In", "In", "P", "In", "P", "In", "P", "In", "P", "In", "In", "As", "As", "In", "As", "As", "In", "P", "In", "In", "In", "In", "P", "P", "P", "In", "As", "As", "As", "As", "Sc", "Sc", "Sc", "Sc", "Sc", "Pt", "Pt", "Pt", "Pt", "Pt", "Sc", "Sc", "Sc", "Sc", "Sc", "Pt", "Pt", "Pt", "Pt", "Pt", "Sc", "Sc", "Sc", "Sc", "Sc", "Pt", "Pt", "Pt", "Pt", "Pt", "Sc", "Sc", "Sc", "Sc", "Sc", "Pt", "Pt", "Pt", "Pt", "Pt", "Sc", "Sc", "Sc", "Sc", "Sc", "Pt", "Pt", "Pt", "Pt", "Pt", "Sc", "Sc", "Sc", "Sc", "Sc"], "cartesian_positions_angstrom": [[-4.097, -10.938, -15.449], [-4.259, -1.244, -15.232], [-8.183, -8.375, -15.156], [-8.544, -3.674, -15.032], [-4.307, -5.987, -15.041], [-1.406, -1.183, -14.431], [-9.81, -5.98, -14.137], [-10.011, -10.952, -14.178], [-5.656, -3.657, -14.209], [-5.41, -8.572, -14.115], [-7.107, -1.347, -13.716], [-2.743, -3.393, -13.455], [-7.37, -11.23, -13.479], [-6.875, -6.312, -13.421], [-2.886, -8.054, -13.205], [-8.275, -8.713, -12.49], [-4.429, -1.407, -12.457], [-4.201, -5.985, -12.162], [-12.543, -11.631, -12.05], [-8.432, -3.034, -12.194], [-10.612, -9.739, -11.886], [-6.07, -10.013, -11.918], [-6.325, -4.488, -11.663], [-2.088, -4.54, -11.492], [-8.461, -5.964, -11.262], [-8.467, -1.422, -9.765], [-4.272, -7.288, -9.707], [-4.246, -1.393, -9.718], [-6.186, -9.066, -9.508], [-6.292, -2.996, -9.462], [-10.756, -8.914, -9.435], [-2.168, -2.955, -9.442], [-8.44, -7.669, -9.341], [-8.498, -11.967, -7.489], [-10.64, -10.522, -7.442], [0.01, -0.011, -7.476], [-6.345, -10.543, -7.426], [-4.24, -5.971, -7.461], [-2.117, -4.498, -7.401], [-6.354, -4.496, -7.401], [-8.476, -5.902, -7.381], [-8.496, -7.501, -5.309], [-4.248, -7.501, -5.309], [-4.248, -1.5, -5.309], [-8.496, -1.5, -5.309], [-10.62, -9.049, -5.309], [-6.372, -9.049, -5.309], [-6.372, -3.048, -5.309], [-2.124, -3.048, -5.309], [-8.496, -5.954, -3.186], [-10.62, -10.502, -3.186], [-4.248, -5.954, -3.186], [-6.372, -10.502, -3.186], [-8.496, -11.955, -3.186], [-6.372, -4.501, -3.186], [-4.248, -11.955, -3.186], [-2.124, -4.501, -3.186], [-8.496, -7.501, -1.062], [-4.248, -7.501, -1.062], [-4.248, -1.5, -1.062], [-8.496, -1.5, -1.062], [-10.62, -9.049, -1.062], [-6.372, -9.049, -1.062], [-6.372, -3.048, -1.062], [-2.124, -3.048, -1.062], [-8.496, -5.954, 1.062], [-10.62, -10.502, 1.062], [-4.248, -5.954, 1.062], [-6.372, -10.502, 1.062], [-8.496, -11.955, 1.062], [-6.372, -4.501, 1.062], [-4.248, -11.955, 1.062], [-2.124, -4.501, 1.062], [-8.496, -7.501, 3.186], [-4.248, -7.501, 3.186], [-4.248, -1.5, 3.186], [-8.496, -1.5, 3.186], [-10.62, -9.049, 3.186], [-6.372, -9.049, 3.186], [-6.372, -3.048, 3.186], [-2.124, -3.048, 3.186], [-8.496, -5.954, 5.309], [-10.62, -10.502, 5.309], [-4.248, -5.954, 5.309], [-6.372, -10.502, 5.309], [-8.496, -11.955, 5.309], [-6.372, -4.501, 5.309], [-4.248, -11.955, 5.309], [-2.124, -4.501, 5.309], [-2.114, -2.987, 7.371], [-6.376, -3.06, 7.47], [-4.27, -7.565, 7.418], [-4.256, -1.492, 7.406], [-10.609, -9.061, 7.468], [-8.481, -1.461, 7.45], [-8.465, -7.541, 7.438], [-6.373, -9.136, 7.513], [-2.132, -4.616, 9.337], [-4.322, -5.974, 9.489], [-8.382, -5.875, 9.47], [-8.544, -11.876, 9.451], [-12.678, -11.862, 9.557], [-6.329, -4.392, 9.645], [-10.603, -10.369, 9.686], [-6.379, -10.443, 9.858], [-2.264, -3.156, 11.376], [-8.479, -1.693, 11.522], [-4.442, -1.516, 11.564], [-8.58, -7.012, 11.834], [-4.487, -7.165, 11.868], [-6.592, -8.737, 12.026], [-6.387, -3.35, 12.15], [-2.234, -0.183, 12.228], [-10.214, -10.587, 12.339], [-2.32, -5.86, 12.67], [-3.164, -8.645, 13.345], [-7.806, -5.246, 13.469], [-7.632, -0.429, 13.462], [-3.846, -3.532, 13.547], [-7.724, -10.424, 13.718], [-9.284, -3.114, 14.227], [-5.24, -5.755, 14.145], [-4.882, -0.914, 14.281], [-9.074, -8.093, 14.308], [-4.917, -10.436, 14.44], [-6.397, -3.273, 15.11], [-2.1, -0.807, 15.162], [-10.5, -10.533, 15.161], [-1.992, -5.522, 15.264], [-6.416, -8.098, 15.255], [-3.624, -3.332, 16.216], [-7.772, -0.869, 16.087], [-7.823, -10.457, 16.351], [-3.452, -8.032, 15.951], [-7.798, -5.611, 16.151], [-5.089, -0.8, 16.966], [-4.898, -10.439, 17.096], [-9.383, -8.124, 17.009], [-4.821, -5.848, 16.878], [-9.232, -3.258, 16.969], [-2.099, -5.68, 17.997], [-6.46, -3.138, 17.95], [-2.146, -0.851, 17.935], [-10.658, -10.453, 17.936], [-6.268, -7.985, 17.903], [-3.84, -2.872, 18.952], [-8.017, -0.957, 18.776], [-7.354, -10.369, 18.978], [-3.557, -8.07, 18.658], [-7.862, -5.442, 18.858], [-9.008, -7.99, 19.735], [-4.923, -5.442, 19.617], [-9.333, -3.191, 19.771], [-4.945, -0.629, 19.798], [-4.799, -10.423, 19.857], [-1.878, -5.618, 20.731], [-6.194, -3.06, 20.796], [-2.021, -0.746, 20.816], [-10.439, -10.206, 20.678], [-6.183, -7.991, 20.578], [-7.756, -10.386, 21.607], [-3.428, -7.904, 21.343], [-7.721, -5.458, 21.564], [-3.46, -3.136, 21.671], [-7.716, -0.768, 21.559]]}}], "notes_on_the_results": {"notes": ["in cell 4 the two interfaces together are rich in the semiconductor's anions, as the search could choose among a face's endings and add atoms; a real contact with fewer to draw on could have another barrier", "at electron barriers under 0.10 eV the Fermi level is inside r²SCAN's own conduction band, whose electrons may hold the barrier up", "in 3 of its 4 cells the two crystals have mixed, so the interface isn't abrupt: the barrier there is that of the mixed layer found, and not of the contact's own crystal and face, and the interface energy includes the heat of that reaction, as far as this thin cell and short search let it go", "the search could add or remove atoms at the chemical potentials given, as if from a reservoir, and the interface energy includes what that gained; had the two crystals been their only source, with pure elements left over or the alloy's proportions shifted, the same cells would give 0.95 J/m², or less if those elements reacted in turn"]}, "run_times": ["structure search with the learned potential PET-MAD, 5 runs (84 to 182 atoms): 433 to 1,123 s each on 16 vCPUs (AMD EPYC).", "r²SCAN relaxation in our DFT code, 3 runs (127 to 178 atoms): 159 to 1,096 s each on 16 vCPUs (AMD EPYC, Intel Xeon).", "r²SCAN single point in our DFT code (178 atoms): 330 s on 60 vCPUs (AMD EPYC).", "r²SCAN single point in our DFT code (127 atoms): 190 s on 16 vCPUs (AMD EPYC).", "r²SCAN relaxation in our DFT code (182 atoms): 289 s on 60 vCPUs (Intel Xeon).", "r²SCAN single point in our DFT code, 2 runs (165 to 182 atoms): 133 to 508 s each on 60 vCPUs (Intel Xeon)."]}